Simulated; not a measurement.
{"step": "MoO2I2* + B* → MoO2I* + BI*", "face": "Mo(110)", "about": "Part of a network of reactions for the thermal atomic layer deposition of Mo on itself. The slab was cut from the crystal at rev-vdW-DF2's lattice (a = 3.149 Å), and is 6.7 Å thick, with its lowest 50% of atoms held. In rev-vdW-DF2's tests of this slab with Cl, CO and an adatom, a finer k-mesh than the energies' moved an energy of adsorption by up to 0.03 eV (1.5%), a wider cell (where the site was the same) by 0.02 eV (0.8%), and more held layers by 0.02 eV (0.9%), where the percentages are of those energies' mean size. ", "method": "Plane-wave PAW DFT in our DFT code. rev-vdW-DF2 made the structures and vibrations, from starts that learned potentials proposed, and r²SCAN+rVV10, optB88-vdW and RPBE are single points on those structures. optB88-vdW is close kin to rev-vdW-DF2, so their agreement shows little, and RPBE has no dispersion, so it binds large fragments too weakly. A star marks what is adsorbed. Each fragment is alone in its cell on a clean face, where a film that grows is crowded and rough. Energies are electronic, with no zero-point energy unless they say so. The slab is Mo64, with its lowest 32 atoms held, in a cell of 1.12 nm² by 22.5 Å, with a dipole correction. Its k-mesh is 2×2 shifted for structures and 3×3 for energies, which are extrapolated from a Gaussian smearing of 0.2 eV. Each energy had a search for lower electronic states. rev-vdW-DF2's also tested for a magnet, and the other methods have spin only where it found one. Wavenumbers are with the slab held still, so by the reduced mass the stretch of a bond to one of its atoms is too low, by up to about half where that atom is much the lighter. Reactants and products are each at their lowest found, and apart, from runs that aren't among those timed here. For a metal complex that any cycle doses, a whole silane, H2, O2, O3 and N2O, that is only among the forms in which it lands from the gas. Atoms count as bonded within 1.22 times the sum of their covalent radii plus 0.1 Å, and hollows of different stacking aren't told apart.", "search": "The learned potential PET-MAD began 36 scans and 80 guesses with the bonds half made, and refined the lowest, which it also tried at 24 other places. Another learned potential climbed from 32 copies of the lowest tops. DFT tried 3 of the lowest paths, and a lower one may exist. Moves between sites and conformers are taken to be faster than the step. One calculator jumped between all these structures, which is the likely cause of any warning on its trajectory's energy.", "known_errors": ["Against 15 barriers of small molecules on Ru, Rh, Ir and NiAl, derived from measurements (three are those of functionals that match molecular beams, one of them RPBE), the mean absolute error was 0.41 eV (46% of the mean size) in rev-vdW-DF2, 0.50 (55%) in r²SCAN+rVV10, 0.35 (39%) in optB88-vdW and 0.16 (18%) in RPBE. On average rev-vdW-DF2 put the 7 from the gas 0.56 eV (77%) too low, the 5 splittings on the surface 0.29 eV (31%) too low and the 3 recombinations 0.28 eV (22%) too high. In rev-vdW-DF2, 29 differences between them of over 0.2 eV (0.87 on average) were 58% off, and 86% had the right sign. So rev-vdW-DF2 missed our pass mark (0.2 eV and 25%, with differences under 50% off and 85% right in sign). RPBE met it. Trends between faces are barely tested. No measured case had a halogen, a precursor or a large ligand, or was on Mo or a silicide.", "In all 26 whole reactions that were checked against tabulated enthalpies (of metal halides, carbonyls and RuO₄), all four methods put the way from the gaseous precursor to the film too far uphill, by a mean 1.6 to 1.9 eV a molecule (47% to 57% of the mean size). Their spread doesn't show this error, and how it's shared among the steps is unknown.", "A random 162 steps were searched again on PET-MAD alone, about three times as hard and from another seed. In rev-vdW-DF2 its top was over 0.1 eV lower (about 14% of a typical barrier) in 24, and that much higher in 11. Only 10 of the lower ones were converged saddles that lead to the products, and those were at most 0.5 eV lower.", "As a test of the program alone, VASP made r²SCAN+rVV10 single points on the same structures for 1099 steps of smaller fragments without spin. Its barriers differed from our DFT code's by a mean 0.004 eV (0.6% of their mean size), and by at most 0.03."], "outcome": "The top is a saddle that was converged on DFT's forces, with a negative curvature along its mode. DFT relaxations from its two sides gave the structures before and after it. Those could stop at 0.05 eV/Å, so either may be a shelf and no true minimum.", "top_above_the_reactants_eV": {"rev-vdW-DF2": 1.06, "r²SCAN+rVV10": 1.16, "optB88-vdW": 1.05, "RPBE": 1.04, "range": "0.12 eV, 11% of their mean size (0.11 eV without RPBE)"}, "reaction_energy_eV": {"rev-vdW-DF2": 0.62, "r²SCAN+rVV10": 0.8, "optB88-vdW": 0.59, "RPBE": 0.47, "range": "0.33 eV, 53% of their mean size (0.21 eV without RPBE)", "signs": "agree"}, "rates": {"about": "By transition-state theory, at kT/h over the highest in free energy of the top and the two sides, with no tunnelling, diffusion or count of equivalent paths. Where two fragments meet, a constant is per site, and is to be multiplied by both coverages. The adsorbate's atoms vibrate harmonically on a rigid slab, with imaginary modes and those under 50 cm⁻¹ raised to that, which understates the entropy of what is loosely bound.", "°C": [200, 300, 400], "forward": {"rev-vdW-DF2_zero_point_change_to_the_top_eV": -0.03, "rev-vdW-DF2_prefactor_over_the_top_at_300_°C_per_s": "6.1e+12", "log10_rate_constant_per_s": {"rev-vdW-DF2": [1.7, 3.7, 5.1], "r²SCAN+rVV10": [0.7, 2.8, 4.3], "optB88-vdW": [1.9, 3.8, 5.2], "RPBE": [1.9, 3.8, 5.2], "range": [1.2, 1.0, 0.9], "range_without_RPBE": [1.2, 1.0, 0.9]}}, "backward": {"rev-vdW-DF2_zero_point_change_to_the_top_eV": -0.02, "rev-vdW-DF2_prefactor_over_the_top_at_300_°C_per_s": "2.3e+12", "log10_rate_constant_per_s": {"rev-vdW-DF2": [7.8, 8.6, 9.2], "r²SCAN+rVV10": [8.7, 9.3, 9.8], "optB88-vdW": [7.6, 8.4, 9.0], "RPBE": [6.4, 7.4, 8.2], "range": [2.3, 1.9, 1.6], "range_without_RPBE": [1.1, 0.9, 0.8]}}}, "in_rev-vdW-DF2": {"apart": {"MoO2I2*": "Mo to 4 Mo; I to 4 Mo (×2); O to 3 Mo (×2)", "B*": "B to 4 Mo", "MoO2I*": "Mo to 4 Mo; I to 3 Mo; O to 3 Mo (×2)", "BI*": "B to 4 Mo; I to 1 Mo"}, "along_the_path": {"before": {"eV_against_the_top_on_the_structures_mesh": -0.55, "parting_Mo1–I2_Å": 2.89, "forming_I2–B6_Å": 3.42, "bonded": "Mo to 4 Mo; I to 3 Mo (×2); O to 3 Mo (×2); B to 4 Mo"}, "top": {"eV_against_the_top_on_the_structures_mesh": 0.0, "parting_Mo1–I2_Å": 3.46, "forming_I2–B6_Å": 2.41, "bonded": "Mo to 4 Mo; I to 3 Mo; I to 4 Mo; O to 3 Mo (×2); B to 4 Mo"}, "after": {"eV_against_the_top_on_the_structures_mesh": -0.04, "parting_Mo1–I2_Å": 3.99, "forming_I2–B6_Å": 2.26, "bonded": "Mo to 4 Mo; I to 2 Mo; I to 3 Mo; O to 3 Mo (×2); B to 4 Mo"}}, "at_the_top": {"bonds_to_the_slab_Å": {"Mo1–Mo(s)": [2.46, 2.49, 2.84, 2.94], "I2–Mo(s)": [2.94, 3.18, 3.36], "I3–Mo(s)": [2.89, 2.91, 3.29, 3.38], "O4–Mo(s)": [2.13, 2.13, 2.2], "O5–Mo(s)": [2.12, 2.15, 2.18], "B6–Mo(s)": [2.09, 2.15, 2.39, 2.52]}, "own_bonds_Å": {"Mo1–I3": 2.86, "Mo1–O4": 2.17, "Mo1–O5": 2.16, "I2–B6": 2.41}, "bader_charge_e": -2.82, "bader_charges_e": {"Mo1": 0.67, "I2": -0.26, "I3": -0.41, "O4": -1.11, "O5": -1.12, "B6": -0.59}, "work_function_eV": {"clean": 4.84, "with_it": 4.3}, "d_band_centre_of_the_bonded_atoms_when_clean_eV": -0.21, "largest_move_of_a_slab_atom_Å": 0.25, "wavenumbers_cm-1": "46i 33 41 65 92 102 129 149 209 273 282 315 330 354 427 434 465 555", "structure_Å": "Mo1 0.00 0.00 1.85; I2 -1.00 -3.20 2.70; I3 2.79 -0.02 2.48; O4 -0.38 2.10 1.44; O5 -2.10 -0.30 1.42; B6 -0.91 -5.16 1.30; Mo(s) -0.87 -1.28 -0.05; Mo(s) -1.95 1.42 0.17; Mo(s) 1.81 -1.24 0.06; Mo(s) 0.97 1.33 -0.02; Mo(s) -2.68 -3.83 0.07; Mo(s) 0.11 -3.75 0.03; Mo(s) 4.62 -1.29 0.05; Mo(s) 3.62 1.31 0.03; Mo(s) -0.08 3.83 0.12; Mo(s) -3.61 -1.18 0.12; Mo(s) -1.92 -6.46 0.00; Mo(s) 0.78 -6.36 0.12"}}, "notes_on_the_results": {"doubts": ["MoO2I* is 0.47 eV higher in rev-vdW-DF2 in the lowest pose found with no bond past the usual limit."]}, "run_times": ["a search for a fragment's poses with the learned potential PET-MAD (69 atoms): 658 s on 16 vCPUs (AMD EPYC).", "a search for a step's saddles with the learned potential PET-MAD (70 atoms): 2,149 s on 16 vCPUs (Intel Xeon).", "rev-vdW-DF2 search for a saddle and its ends in our DFT code, with the learned potential PET-MAD choosing the steps, 2 runs (70 atoms): 447 to 2,631 s each on 16 vCPUs (AMD EPYC, Intel Xeon).", "rev-vdW-DF2 relaxation of a slab in our DFT code (64 atoms): 29 s on 16 vCPUs (AMD EPYC).", "rev-vdW-DF2 single point on a slab in our DFT code, with a search for lower electronic states, 3 runs (64 to 70 atoms): 19 to 547 s each on 16 vCPUs (AMD EPYC, Intel Xeon).", "r²SCAN+rVV10 single point on a slab in our DFT code, with a search for lower electronic states, 2 runs (64 to 70 atoms): 123 to 278 s each on 16 vCPUs (AMD EPYC).", "optB88-vdW single point on a slab in our DFT code, with a search for lower electronic states, 2 runs (64 to 70 atoms): 37 to 56 s each on 16 vCPUs (AMD EPYC).", "RPBE single point on a slab in our DFT code, with a search for lower electronic states, 2 runs (64 to 70 atoms): 32 to 40 s each on 16 vCPUs (AMD EPYC).", "searches for saddles and their ends with a learned potential, and not DFT (70 atoms): 15 s on one shared H100.", "rev-vdW-DF2 force constants of an adsorbate by finite differences in our DFT code (70 atoms): 563 s on 16 vCPUs (Intel Xeon)."]}